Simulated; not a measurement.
{"formula": "La2MnPt7P3", "space_group": "I-4m2", "property": "altermagnetism and spin splitting", "method": {"name": "r²SCAN", "program": "dft", "known_error": "Its classing of a given order agreed with a second analysis for all 137 antiferromagnets in our tests, so it is as sure as the calculated order and structure."}, "notes": ["These values belong to the calculated collinear order, which may well not be the real one, and another order would have others.", "In the calculated order, spins are opposed in half of the Mn–Mn pairs at 4.13 Å and in all at 5.84 Å. The real crystal's pattern can be another.", "The values leave out spin–orbit coupling.", "The remaining notes are on the crystal's structure and ground state.", "r²SCAN can give a metal moments that are too large, or that the real one lacks, and can choose the wrong order."], "caution": "The crystal's structure or ground state is in some doubt; see the notes after the results.", "structure": {"cell": {"a": 4.132, "c": 26.9}, "sites": [["La", "4e", 0, 0, 0.1643], ["Mn", "2a", 0, 0, 0], ["Pt", "2b", 0, 0, 0.5], ["Pt", "4e", 0, 0, 0.2928], ["Pt", "4f", 0, 0.5, 0.0709], ["Pt", "4f", 0, 0.5, 0.5721], ["P", "2c", 0, 0.5, 0.25], ["P", "4e", 0, 0, 0.3825]], "relaxed_in": "r²SCAN", "starting_structure": "a calculated one, made by putting other elements into a structure from the Materials Project or the Crystallography Open Database and relaxing it with the learned potential PET-OMat"}, "values": {"is_altermagnet": false, "largest_spin_moment_within_a_sphere_μB": 4.33}, "ground_state": {"method": "r²SCAN", "program": "dft", "energy_above_hull_meV_per_atom": 0, "magnetic_order": "antiferromagnetic", "kind_of_order_is_decided_in_this_method": false}, "notes_on_the_results": {"notes": ["It isn't an altermagnet, since a translation takes one spin's atoms to the other's, which makes the two spins' bands the same at every k-point. None of the orders that were searched is one.", "The remaining notes are on the crystal's structure and ground state.", "The magnetic order is undecided, since the lowest states are too close to rank with confidence."]}}